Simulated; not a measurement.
{"material": "amorphous Si₄₅B₃₃Al₂₂ oxide", "family": "silicate glasses and oxynitrides", "design": {"base": "Si", "second": "B", "second_percent": 33, "third": "Al", "third_percent": 22, "fourth": null, "fourth_percent": 0, "nitrogen": 0}, "nominal_atomic_percent": {"Al": 8.07, "B": 12.11, "O": 63.3, "Si": 16.51}, "method": "One cell of this glass, which learned potentials quenched from the melt and DFT then relaxed. One cell's values scatter about the glass's. Springs kept the hot anions from pairing. So fast a quench leaves more disorder than a real glass has, and the composition may really crystallise or unmix. VASP then calculated the cells in r²SCAN+rVV10 at one k-point, without spin. A cell counts as relaxed if no force is over 0.15 eV/Å. A learned potential proposes how the ions follow a strain or a field, and directions in which it slides are pinned. That can leave one cell's modulus a fifth too high. The moduli are Voigt's averages, an upper bound. Neighbours are counted within 1.32 times the cation's usual distance to its three nearest anions, and their means are over the cations. The mean bond length averages each kind of bond's median. The formation energy is from the elements' crystals and molecules, whose runs had their own cutoff and k-meshes, with no correction. The electrons' responses are plain r²SCAN's. The spectrum is of independent electrons on a finer mesh, with the empty bands raised by HSE06's shift. Tauc's line is fitted where α is 30,000 to 200,000 per cm, and no gap is given where it ends well below the cells' lowest transitions. The index is at 633 nm, from ε∞ in a finite field, with that spectrum's dispersion.", "check_against_measurements": {"summary": "Against measurements on dense films and bulk glasses of oxides and oxynitrides, this method's mean error, and its root-mean-square error in a change, were: density 1% low and 5% (45 cases); Young's modulus 18% low and 21% (29 cases); index 1% high and 3% (34 cases); dielectric constant κ 3% low and 37% (76 cases); Tauc gap 13% low and 23% (31 cases, and 1 with no value). Over amorphous materials of all sorts, they were 1% high and 2% for 50 bond lengths, and 1% high and 13% for 53 coordination numbers. No formation energy or thermal conductivity was compared.", "properties": {"density": {"bar": "met", "least_change_taken_as_resolved": "12%"}, "Young's modulus": {"bar": "missed, with an error in a change of 21% (23% among films), against a bar of 11% and 64% for predicting no change", "least_change_taken_as_resolved": "26%"}, "refractive index": {"bar": "missed, with an error in a change of 4.1% among films, against a bar of 3.5% and 19% for predicting no change", "least_change_taken_as_resolved": "7%"}, "dielectric constant κ": {"bar": "missed, with an error in a change of 37% (45% among films), against a bar of 15% and 90% for predicting no change", "least_change_taken_as_resolved": "57%"}, "Tauc gap": {"bar": "missed, with an error in a change of 23%, against a bar of 9% and 39% for predicting no change", "least_change_taken_as_resolved": "26%"}, "mean bond length": {"bar": "missed, with an error in a change of 2.7% among films, against a bar of 2% and 22% for predicting no change", "least_change_taken_as_resolved": "4%"}, "mean coordination number": {"bar": "missed, with an error in a change of 13% (15% among films), against a bar of 10% and 69% for predicting no change", "least_change_taken_as_resolved": "17%"}}}, "atoms_in_the_cell": {"Al": 8, "B": 12, "O": 64, "Si": 17}, "density_g_per_cm3": 2.309, "youngs_modulus_gpa": 55.851, "mean_coordination": 3.676, "mean_bond_length_angstrom": 1.583, "formation_energy_ev_per_atom": -2.854, "static_dielectric_constant": 4.511, "refractive_index": 1.511, "tauc_gap_ev": 7.06, "bulk_modulus_gpa": 33.674, "shear_modulus_gpa": 22.823, "electronic_dielectric_constant": 2.257, "hse06_gap_between_levels_at_gamma_ev": 5.807, "failures": [], "structure_from_the_learned_potential": {"cubic_cell_side_angstrom": 11.005, "positions_angstrom": {"Al": [[1.296, 9.38, 7.114], [4.191, 10.566, 7.423], [3.572, 7.556, 8.173], [6.729, 4.878, 0.374], [2.208, 5.027, 9.273], [10.505, 0.351, 6.714], [2.648, 5.114, 6.322], [1.695, 5.878, 1.522]], "B": [[10.628, 10.171, 2.528], [0.838, 8.129, 3.075], [10.825, 3.818, 0.814], [7.975, 3.884, 9.01], [8.254, 9.555, 7.178], [8.942, 6.688, 0.564], [8.339, 10.488, 2.935], [4.401, 10.204, 1.932], [8.782, 6.609, 2.948], [1.989, 10.823, 4.98], [3.291, 3.757, 2.324], [3.829, 5.365, 0.612]], "O": [[9.075, 10.609, 7.281], [4.735, 9.641, 3.117], [0.489, 7.931, 6.879], [6.606, 4.209, 4.504], [4.026, 0.509, 1.848], [4.534, 5.275, 5.755], [2.76, 6.009, 7.882], [2.405, 3.425, 6.025], [3.571, 7.913, 9.854], [4.453, 9.481, 0.755], [8.88, 4.894, 8.729], [4.671, 7.796, 4.89], [5.036, 5.362, 0.193], [2.692, 9.682, 4.712], [7.394, 1.674, 5.849], [6.235, 0.845, 8.077], [4.9, 10.054, 9.135], [0.197, 7.828, 4.236], [10.899, 0.109, 10.762], [8.395, 8.653, 6.182], [6.14, 1.637, 0.772], [1.639, 7.316, 2.37], [2.537, 3.36, 3.359], [8.525, 2.692, 3.662], [8.811, 1.355, 0.704], [2.978, 9.166, 7.509], [2.634, 5.636, 10.929], [9.877, 6.696, 10.532], [1.544, 1.635, 9.479], [3.424, 1.064, 7.779], [3.971, 3.017, 1.437], [8.717, 5.276, 3.266], [7.226, 9.401, 8.099], [0.217, 2.52, 0.938], [8.086, 2.754, 8.19], [5.808, 3.301, 6.98], [2.356, 10.211, 10.157], [8.433, 0.099, 4.135], [0.512, 5.106, 9.187], [0.463, 4.759, 1.515], [6.914, 4.007, 1.882], [0.729, 9.421, 2.606], [4.526, 2.678, 4.776], [6.932, 6.495, 5.816], [10.797, 0.516, 2.349], [7.665, 6.331, 0.384], [4.027, 1.522, 10.306], [10.025, 1.61, 5.652], [9.681, 6.401, 5.801], [3.103, 3.594, 8.919], [9.826, 4.107, 10.942], [0.54, 10.609, 8.21], [8.3, 7.525, 3.844], [2.375, 1.067, 4.665], [9.408, 7.029, 1.812], [9.359, 9.682, 2.511], [3.341, 5.135, 1.999], [0.883, 10.581, 5.806], [7.042, 3.924, 9.954], [4.92, 10.267, 5.867], [1.382, 5.884, 5.481], [7.284, 10.709, 2.076], [7.208, 10.717, 10.409], [5.086, 7.321, 7.429]], "Si": [[1.084, 0.114, 9.691], [0.211, 6.958, 5.614], [6.524, 10.53, 8.991], [3.08, 2.012, 9.051], [8.641, 1.56, 4.819], [3.768, 9.415, 10.304], [4.538, 1.653, 0.816], [4.321, 9.38, 4.659], [2.898, 2.593, 4.76], [6.912, 2.136, 7.304], [5.43, 3.809, 5.49], [10.403, 1.153, 0.918], [7.676, 4.036, 3.27], [10.045, 5.26, 9.781], [8.332, 7.232, 5.438], [5.366, 6.796, 5.968], [7.381, 0.622, 0.746]]}}, "structure_relaxed_by_dft": {"cubic_cell_side_angstrom": 10.993, "positions_angstrom": {"Al": [[1.287, 9.363, 7.119], [4.188, 10.558, 7.418], [3.564, 7.548, 8.158], [6.723, 4.87, 0.361], [2.206, 5.032, 9.259], [10.5, 0.353, 6.713], [2.641, 5.102, 6.308], [1.701, 5.886, 1.529]], "B": [[10.631, 10.167, 2.535], [0.856, 8.138, 3.093], [10.816, 3.833, 0.828], [7.963, 3.873, 8.994], [8.246, 9.536, 7.174], [8.944, 6.692, 0.552], [8.34, 10.462, 2.932], [4.393, 10.195, 1.935], [8.781, 6.598, 2.94], [1.976, 10.798, 4.967], [3.282, 3.761, 2.327], [3.833, 5.372, 0.61]], "O": [[9.078, 10.584, 7.275], [4.74, 9.636, 3.118], [0.489, 7.907, 6.886], [6.586, 4.195, 4.479], [4.009, 0.511, 1.848], [4.518, 5.257, 5.74], [2.748, 6.006, 7.862], [2.389, 3.413, 6.028], [3.565, 7.899, 9.839], [4.448, 9.473, 0.755], [8.864, 4.892, 8.719], [4.66, 7.774, 4.879], [5.039, 5.369, 0.189], [2.688, 9.659, 4.703], [7.381, 1.659, 5.831], [6.223, 0.84, 8.058], [4.89, 10.044, 9.126], [0.189, 7.843, 4.245], [10.893, 0.112, 10.767], [8.372, 8.636, 6.172], [6.127, 1.641, 0.789], [1.652, 7.31, 2.398], [2.527, 3.366, 3.361], [8.513, 2.679, 3.648], [8.803, 1.373, 0.71], [2.976, 9.16, 7.502], [2.627, 5.639, 10.918], [9.875, 6.713, 10.5], [1.545, 1.639, 9.469], [3.428, 1.073, 7.766], [3.95, 3.022, 1.432], [8.711, 5.262, 3.256], [7.214, 9.389, 8.094], [0.223, 2.531, 0.931], [8.083, 2.742, 8.169], [5.807, 3.301, 6.965], [2.354, 10.2, 10.15], [8.435, 0.084, 4.135], [0.511, 5.093, 9.173], [0.47, 4.767, 1.535], [6.908, 4.003, 1.866], [0.757, 9.432, 2.62], [4.508, 2.657, 4.773], [6.92, 6.468, 5.8], [10.773, 0.531, 2.36], [7.673, 6.312, 0.38], [4.026, 1.518, 10.294], [10.016, 1.612, 5.651], [9.67, 6.384, 5.788], [3.107, 3.601, 8.92], [9.809, 4.131, 10.948], [0.543, 10.604, 8.204], [8.281, 7.508, 3.835], [2.35, 1.058, 4.646], [9.413, 7.022, 1.806], [9.367, 9.659, 2.514], [3.344, 5.144, 2.001], [0.876, 10.557, 5.806], [7.031, 3.901, 9.942], [4.915, 10.248, 5.866], [1.39, 5.882, 5.455], [7.289, 10.697, 2.072], [7.197, 10.73, 10.396], [5.076, 7.304, 7.419]], "Si": [[1.084, 0.117, 9.687], [0.21, 6.949, 5.608], [6.514, 10.52, 8.983], [3.082, 2.015, 9.042], [8.637, 1.55, 4.809], [3.766, 9.402, 10.294], [4.525, 1.658, 0.821], [4.318, 9.363, 4.653], [2.876, 2.579, 4.756], [6.904, 2.127, 7.285], [5.416, 3.794, 5.473], [10.395, 1.165, 0.924], [7.668, 4.023, 3.256], [10.033, 5.262, 9.766], [8.32, 7.216, 5.433], [5.356, 6.776, 5.958], [7.374, 0.636, 0.751]]}}, "run_times": ["melt and quench on the learned potential PET-MAD-S 1.6 (with VASP's single points, to correct its pressure), 6 runs (98 to 101 atoms): 2,856 to 4,295 s each on 4 vCPUs (Intel Xeon).", "r²SCAN+rVV10 relaxation in VASP, 6 runs (98 to 101 atoms): 177 to 959 s each on 16 vCPUs (AMD EPYC, Intel Xeon).", "r²SCAN response to a field in VASP, 4 runs (98 to 101 atoms): 619 to 1,668 s each on 16 vCPUs (AMD EPYC, Intel Xeon).", "r²SCAN response to a field in VASP (again, by damped steps, as the Born charges had missed their sum rule), 2 runs (98 to 101 atoms): 1,639 to 2,380 s each on 16 vCPUs (AMD EPYC).", "r²SCAN+rVV10 force constants in VASP, 4 runs (98 to 101 atoms): 533 to 668 s each on 16 vCPUs (AMD EPYC).", "r²SCAN+rVV10 elastic constants in VASP, 6 runs (98 to 101 atoms): 648 to 1,191 s each on 16 vCPUs (AMD EPYC, Intel Xeon).", "HSE06 levels in VASP, 4 runs (98 to 101 atoms): 82 to 131 s each on 16 vCPUs (AMD EPYC, Intel Xeon).", "r²SCAN optical spectrum in VASP, 4 runs (98 to 101 atoms): 412 to 706 s each on 16 vCPUs (AMD EPYC, Intel Xeon)."]}